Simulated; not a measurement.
{"formula": "HfSb", "space_group": "P6_3/mmc", "property": "relaxed structure and formation energy", "method": {"name": "r²SCAN", "program": "dft", "known_error": "On compounds other than oxides and halides in our tests, it missed measured formation enthalpies by 0.06 eV per atom and volumes by 1.6% on average. Its competing phases and elements may have used any of our builds. Put on one zero, their energies agreed within 0.13 meV per atom in nine of ten, but about one magnetic run in fifty ended in another state."}, "notes": ["A learned potential took the relaxation's first steps, and DFT finished it. No distortion of lower symmetry was looked for, except any that an order of spins or orbitals brings, so the crystal may be unstable against one.", "The values with spin–orbit coupling rest on a further run, with no atom moved. All the others leave it out.", "The hull is built from a list of measured and predicted phases of these elements, in the same method. Most of those were relaxed by a learned potential and then loosely by DFT, which in a few left the potential's cell as it was.", "In our tests the cohesive energies of 22 transition metals missed by 0.4 eV per atom on average, and a compound carries its elements' errors in proportion.", "The states at the Fermi level are averaged over about 0.1 eV.", "The formation energy is relative to hcp Hf and rhombohedral Sb."], "values": {"formation_energy_eV_per_atom": -0.594, "energy_above_hull_meV_per_atom": 31, "cohesive_energy_eV_per_atom": 5.05, "band_gap_eV": 0.0, "states_at_fermi_level_per_eV_per_atom": 0.52, "unenhanced_sommerfeld_coefficient_mJ_per_K2_per_mol_of_atoms": 1.23, "density_g_per_cm3": 10.04, "volume_Å3_per_atom": 24.83, "magnetic_order": "none", "formation_energy_with_spin_orbit_eV_per_atom": -0.597, "band_gap_with_spin_orbit_eV": 0.0, "states_at_fermi_level_with_spin_orbit_per_eV_per_atom": 0.5, "dimensions_of_bonding": 3, "is_polar": false, "nearest_neighbours_Å": {"Hf–Sb": 2.92}, "neighbours": {"Hf": "6 Sb at 2.92 Å and 2 Hf at 3.26 Å", "Sb": "6 Hf at 2.92 Å [distorted trigonal prism]"}, "lowest_mixture_of_other_formulas": [{"formula": "Hf5Sb3", "space_group": "I4/mcm", "share_of_atoms": 0.533, "formation_energy_eV_per_atom": -0.557, "structure_is_by_analogy": true}, {"formula": "Hf5Sb9", "space_group": "P4/n", "share_of_atoms": 0.467, "formation_energy_eV_per_atom": -0.498, "structure_is_from": "the Materials Project"}], "energy_above_that_mixture_meV_per_atom": -65}, "structure": {"cell": {"a": 4.193, "c": 6.524}, "sites": [["Hf", "2a", 0, 0, 0], ["Sb", "2c", "1/3", "2/3", 0.25]], "relaxed_in": "r²SCAN", "before_relaxation": {"source": "a calculated one from the Alexandria database", "space_group": "P6_3/mmc", "cell": {"a": 4.153, "c": 6.68}, "sites": [["Hf", "2a", 0, 0, 0], ["Sb", "2c", "1/3", "2/3", 0.25]]}}, "notes_on_the_results": {"notes": ["The crystal lies 31 meV per atom above another structure of this formula, one from the Materials Project in space group Cmcm. That structure has a formation energy of −0.624 eV per atom and 23.0 Å³ per atom, and is listed with 12 atoms in its primitive cell. On its own mesh of k-points, that structure's gap is zero in r²SCAN. The Materials Project or the COD lists a sample in that space group.", "The relaxed crystal is itself among the listed phases, one built by analogy with a form of TiSb.", "No lower state came from starting with parallel spins."]}, "run_times": {"relaxation_and_ground_state": ["The learned potential PET-MAD, first guess at the structure, which DFT may not use (4 atoms): 40 s on 4 vCPUs (AMD EPYC).", "r²SCAN single point, 4 runs (4 atoms): from 7 s (486 k-points, light settings) to 16 s (486 k-points, spin-polarised, light settings) on 4 vCPUs (Intel Xeon), summing to 44 s.", "r²SCAN relaxation (4 atoms, 486 k-points, 5 steps): 13 s on 4 vCPUs (Intel Xeon).", "r²SCAN relaxation (4 atoms, 2,560 k-points, 5 steps): 11 s on 16 vCPUs (AMD EPYC).", "r²SCAN single point with band energies (4 atoms, 600 k-points, bands at 188 k-points): 14 s on 4 vCPUs (Intel Xeon).", "r²SCAN single point with density of states (4 atoms, 1,764 k-points): 20 s on 4 vCPUs (Intel Xeon).", "r²SCAN+SOC single point with density of states (4 atoms, 1,764 k-points): 20 s on 16 vCPUs (Intel Xeon).", "Together these used 17 vCPU-minutes."]}}